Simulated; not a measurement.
{"formula": "Cs2W3O9(TeO3)", "space_group": "P6_3", "property": "the elastic constants, and the bulk, shear and Young's moduli", "method": {"name": "small strains, starting from the crystal as relaxed in r²SCAN", "program": "our DFT code", "run_in": "r²SCAN", "as_run": ["Our DFT code strained the relaxed crystal, in r²SCAN."], "by_quantity": ["bulk modulus: r²SCAN, Hill's mean"], "in_general": "The cell is strained slightly along each independent direction, its atoms are relaxed, and the elastic constants are read from the stresses, in the ground state's own method and magnetic order. The moduli are Hill's means for a dense polycrystal at 0 K. They say how a perfect crystal gives at first, and nothing of when it yields or breaks. Our DFT code, VASP or ABINIT gives the forces and stresses, and our own scripts fit the constants to them. Outside our DFT code they also relax the atoms, and they correct VASP's stress for its cutoff."}, "notes": ["Our DFT code strained the relaxed crystal, in r²SCAN."], "caution": "Some of these results are doubtful; see the notes after them.", "values": {"bulk_modulus_in_GPa": 57, "shear_modulus_in_GPa": 30, "Young's_modulus_in_GPa": 76}, "structure": {"cell": {"a": 7.339, "c": 12.552}, "sites": [["Cs", "2b", "1/3", "2/3", 0], ["Cs", "2b", "1/3", "2/3", 0.3611], ["W", "6c", 0.147, 0.3382, 0.6664], ["Te", "2a", 0, 0, 0.431], ["O", "6c", 0.09, 0.5482, 0.6299], ["O", "6c", 0.1218, 0.2479, 0.1748], ["O", "6c", 0.1269, 0.8658, 0.5026], ["O", "6c", 0.1935, 0.3867, 0.8025]], "relaxed_in": "r²SCAN", "starting_structure": "a measured one from the Crystallography Open Database"}, "notes_on_the_results": {"notes": ["Elastic constants in GPa (atoms relaxed under strains of about 1%, x along a and y in the plane of a and b): C₁₁ = 157, C₁₂ = 63.9, C₁₃ = 29.6, C₃₃ = 49.7, C₄₄ = 19.2.", "A polycrystal, by Hill's mean: bulk modulus 56.8 GPa, shear modulus 29.6 GPa, Young's modulus 75.7 GPa, Poisson's ratio 0.28. The crystal is so anisotropic that the mean is only a rough guide, since Reuss's and Voigt's bounds put the bulk modulus between 45.7 and 67.8 GPa."]}, "run_times": {"this_calculation": ["Our DFT code, r²SCAN relaxation in a fixed cell for the elastic constants, 5 runs (36 atoms, 48 k-points): from 29 s (4 steps) to 2.1 min (8 steps) on 16 vCPUs, summing to 5.9 min."]}}